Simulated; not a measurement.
{"formula": "Ba2MnPt3Sn4", "space_group": "P-4m2", "property": "magnetic ground state among collinear orders", "method": {"name": "r²SCAN", "program": "dft", "known_error": "On metals of V to Ni other than oxides and halides in our tests, it told rightly whether a magnet has a net moment or is an antiferromagnet in 82 of 96, made strong magnets' net moments 14% too large on average, and gave moments to 13 of 22 that have no magnetic order. Its competing phases and elements may have used any of our builds. Put on one zero, their energies agreed within 0.13 meV per atom in nine of ten, but about one magnetic run in fifty ended in another state."}, "notes": ["The moments are spins alone, and a site's is that within a sphere whose radius is about 0.4 of its atom's shortest bond.", "A label such as Sn3 counts that element's sites, in the structure's order.", "The values with spin–orbit coupling rest on a further run, with no atom moved and the spins started along c. All the others leave it out.", "The polarisation is averaged over about 0.1 eV.", "Moments that are too large can reverse the polarisation's sign, as they do in iron.", "In our tests r²SCAN made most magnetic metals' net moments too large, a few by over half. A weak moment can be several times too large, and even a large one may not be real."], "caution": "Some of these results are doubtful; see the notes after them.", "values": {"magnetic_order": "ferromagnetic", "kind_of_order_is_decided_in_this_method": false, "net_moment_μB_per_formula_unit": 3.88, "magnetisation_T": 0.18, "site_moments_μB": {"Mn": 4.09, "Sn3": -0.09}, "spin_polarisation_at_fermi_level_percent": 5, "with_spin_orbit": {"sizes_of_spin_moments_μB": {"Mn": 4.07}, "net_spin_moment_μB_per_formula_unit": 3.83}, "without_it_on_the_same_k_points": {"sizes_of_spin_moments_μB": {"Mn": 4.07}, "net_spin_moment_μB_per_formula_unit": 3.81}, "list_of_orders": [{"order": "spins opposed in none of the Mn–Mn pairs at 4.73 Å and half at 11.01 Å", "energy_meV_per_magnetic_atom": -7.3}, {"order": "spins opposed in none of the Mn–Mn pairs at 4.73 Å and all at 11.01 Å", "energy_meV_per_magnetic_atom": -1.4}, {"order": "parallel spins", "energy_meV_per_magnetic_atom": 0}, {"order": "spins opposed in 1/4 of the Mn–Mn pairs at 4.73 Å and none at 11.01 Å", "energy_meV_per_magnetic_atom": 18.6}, {"order": "spins opposed in all of the Mn–Mn pairs at 4.73 Å and none at 11.01 Å", "energy_meV_per_magnetic_atom": 96}]}, "structure": {"cell": {"a": 4.726, "c": 11.013}, "sites": [["Ba", "2g", 0, 0.5, 0.2487], ["Mn", "1a", 0, 0, 0], ["Pt", "1b", 0.5, 0.5, 0], ["Pt", "2g", 0, 0.5, 0.6215], ["Sn", "1c", 0.5, 0.5, 0.5], ["Sn", "1d", 0, 0, 0.5], ["Sn", "2g", 0, 0.5, 0.8713]], "relaxed_in": "r²SCAN", "starting_structure": "a calculated one from the Alexandria database"}, "ground_state": {"method": "r²SCAN", "program": "dft", "energy_above_hull_meV_per_atom": 58}, "notes_on_the_results": {"notes": ["By their coarse meshes of k-points, the list's energies can be several meV off.", "The magnetic order is undecided, since the lowest states are too close to rank with confidence. One of them has opposed spins and no net moment, and the values are for another.", "No state is clearly lower than this one, of those found from eight collinear starts. The list's distances and energies, per Mn, are from rougher runs with fewer k-points, on the structure relaxed from parallel spins. With the full k-points, and relaxed only where that promised a gain, the best other state lies 0.2 meV per Mn lower. That is so slight that parallel spins are shown by convention. The list leaves out further states, from +48 up."]}}